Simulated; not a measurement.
{"formula": "Pd14CuSb", "space_group": "Amm2", "property": "Mössbauer parameters", "of": {"nucleus": "121Sb"}, "method": {"name": "r²SCAN", "program": "dft", "known_error": "In our tests its isomer shifts missed 16 measured ones by 0.5 mm/s on average, and its quadrupole couplings missed 83 measured ones of various elements, three of them Sb's, by 10% in the median."}, "notes": ["The parameters are for atoms at rest. Velocities are for the γ ray of 37.13 keV. The coupling is eQVzz, for the ground level's tabulated quadrupole moment Q of −543 mb (Stone, IAEA, INDC(NDS)-0833, 2021).", "The hyperfine field rests on the calculated magnetic order, leaves out its orbital and dipolar parts, and isn't given as a value. At Sb in Pd₂MnSb it was 15% too large (Phys. Rev. C 13, OSTI 7362589).", "The isomer shift is against InSb, from the density at the nucleus by a straight line that is fitted to the measured shifts of 16 sites. In our tests that line put InSb itself at +0.47 mm/s, and not at zero. How well it ranks similar crystals hasn't been tested.", "Spin–orbit coupling is left out, which can move the gradients at and beside Sb. In our tests it moved some heavy elements' by next to nothing, and Bi's in Bi₂Se₃ by over half.", "The gradients are those of the magnetic state, whose order, uneven filling of the orbitals or slight distortion can give a site a gradient or an asymmetry that the structure's symmetry forbids.", "Where the asymmetry is near 1, the signs and Vzz's axis say little."], "caution": "The crystal's structure or ground state is in some doubt; see the notes after the results.", "values": {"sites": {"Sb": {"isomer_shift_mm_per_s": 1.7, "quadrupole_coupling_mm_per_s": 1.93, "Vzz_1e21_V_per_m2": -4.4, "asymmetry": 0.83, "Vzz_axis": "along a", "contact_hyperfine_field_T": null}}}, "structure": {"cell": {"a": 9.052, "b": 5.616, "c": 9.48}, "sites": [["Pd", "2a", 0, 0, 0], ["Pd", "2a", 0, 0, 0.4987], ["Pd", "4c", 0.2466, 0, 0.6721], ["Pd", "4c", 0.25, 0, 0.1742], ["Pd", "4d", 0, 0.2492, 0.2504], ["Pd", "4e", 0.5, 0.2494, 0.6037], ["Pd", "8f", 0.2567, 0.2484, 0.4221], ["Cu", "2b", 0.5, 0, 0.3487], ["Sb", "2b", 0.5, 0, 0.85]], "relaxed_in": "r²SCAN", "starting_structure": "a calculated one from the Alexandria database"}, "ground_state": {"method": "r²SCAN", "program": "dft", "energy_above_hull_meV_per_atom": 30, "magnetic_order": "ferromagnetic", "kind_of_order_is_decided_in_this_method": false}, "notes_on_the_results": {"notes": ["At Sb the calculation gives a contact hyperfine field of +3.1 T, counted as positive along the crystal's net spin moment.", "By Löwdin's projections, Sb's valence shell holds 1.54 s and 3.16 p electrons, of which the p orbital along the axis of Vzz holds 1.06 electrons, and the two across it 1.05 each on average. These counts move charge from anions to cations, so they compare only between sites with like neighbours, and to about 0.03 electron. In our tests an imbalance of under 0.2 electron followed the gradient poorly. In a few test crystals an s electron was worth about −19 mm/s of shift, and a p electron +1.", "The remaining notes are on the crystal's structure and ground state.", "The magnetic order is undecided, since the lowest states are too close to rank with confidence. DFT often gives a metal weak moments that the real one lacks, so this one's may not be real."]}, "run_times": {"this_property": ["r²SCAN single point with electric field gradients, 2 runs (16 atoms, spin-polarised): 74 s (360 k-points) and 3.0 min (864 k-points) on 16 vCPUs (AMD EPYC).", "r²SCAN single point (16 atoms, 960 k-points, spin-polarised): 3.2 min on 16 vCPUs (AMD EPYC).", "Together these used 2.0 vCPU-hours."]}}